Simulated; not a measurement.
{"formula": "LaNiCuAl2", "space_group": "P4/nmm", "property": "Bader charges", "method": {"name": "r²SCAN, with Bader's analysis of the density", "program": "our DFT code", "known_error": "In our tests on over 100 crystals, our DFT code's and VASP's mean charges of an element differed by 0.01 e in the median, and by about 0.3 e at most, in perchlorates, where our DFT code's match a calculation with all the electrons."}, "notes": ["Sites are numbered by element in the order of the structure's list, and are given only where an element's atoms differ by 0.05 e or more.", "A Bader charge is not an oxidation state: in a salt it's usually smaller, and in an alloy it also counts how the atoms share the space.", "Our own script averages the atoms' charges, and gives any maximum of the density on a bond between two like atoms of a non-metal or metalloid to those atoms.", "Electrons between the atoms, as in an electride, count as an atom's unless the density has a maximum there."], "structure": {"origin_choice": 2, "cell": {"a": 4.277, "c": 9.939}, "sites": [["La", "2c", 0.25, 0.25, 0.2497], ["Ni", "2c", 0.25, 0.25, 0.6266], ["Cu", "2a", 0.75, 0.25, 0], ["Al", "2b", 0.75, 0.25, 0.5], ["Al", "2c", 0.25, 0.25, 0.8716]], "relaxed_in": "r²SCAN", "starting_structure": "a calculated one from the Open Quantum Materials Database"}, "values": {"mean_charges_e": {"La": 1.46, "Ni": -2.25, "Cu": -1.29, "Al": 1.04}, "charges_of_unlike_sites_e": {"Al1": 1.11, "Al2": 0.97}, "mean_basin_volumes_Å3": {"La": 21.7, "Ni": 25.0, "Cu": 20.7, "Al": 11.7}}, "ground_state": {"method": "r²SCAN", "program": "our DFT code", "energy_above_hull_meV_per_atom": 77, "magnetic_order": "none"}, "run_times": {"this_property": ["Our DFT code, r²SCAN single point with Bader charges (10 atoms, 486 k-points): 32 s on 4 vCPUs (AMD EPYC)."]}}